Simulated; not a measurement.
{"formula": "Gd2Ti2O7", "space_group": "Fd-3m", "property": "core-level binding energy in X-ray photoemission", "of": {"line": "Gd 3d5/2"}, "method": {"name": "HSE06 without the valence electrons' spin–orbit coupling, with a core electron taken out of one atom in a supercell of 88 atoms, and the valence electrons relaxed (ΔSCF), but with at most seven electrons in that atom's 4f shell", "program": "The DFT code for the core holes, with the earlier builds' PAW data, and the DFT code for the rest", "known_error": "In our tests without moments, this calculation in HSE06 put 15 measured lines of elements past Ti too low by 0.4 to 2.8 eV. From a many-body calculation of the free atom, the DFT code estimates that HSE06 puts this level 5.1 eV (0.43%) too low, which isn't added."}, "notes": ["The spins were started in the crystal's antiferromagnetic order. The calculated moment on Gd, if it is real, would split the line into a multiplet. The hole's spin is lined up with it in the cheaper way, and only that one energy is given. Whether the hole leaves its atom in the same spin state isn't checked.", "Counted from the valence band's top, an energy tells as much of that top as of the atom's charge, and a spectrum that is counted from the Fermi level would lie higher.", "A real line of Gd is often split, since a hole can change the filling of the f shell or couple to it, and this gives only one energy for it.", "The energies are the calculation's own, with no measured line to set their scale. In the supercell, the DFT code's search for a lower state of the electrons was off. Satellites, vibrations and surfaces are left out.", "The remaining notes are on the crystal's structure and ground state.", "In a wide-gap oxide of Ti, V, Nb, Ta, Mo or W, the gap in r²SCAN is typically 0 to 15% below the measured edge of absorption, by our tests.", "r²SCAN can choose the wrong magnetic order, or give one to a crystal that really has none."], "caution": "The crystal's structure or ground state is in some doubt; see the notes after the results.", "values": {"binding_energy_from_the_valence_band_top_eV": 1179.96, "counted_from": "the valence band's top"}, "structure": {"origin_choice": 2, "cell": {"a": 10.178}, "sites": [["Gd", "16c", 0, 0, 0], ["Ti", "16d", 0.5, 0.5, 0.5], ["O", "8a", 0.125, 0.125, 0.125], ["O", "48f", 0.4225, 0.125, 0.125]], "relaxed_in": "r²SCAN", "starting_structure": "a calculated one from the Materials Project"}, "ground_state": {"method": "r²SCAN", "program": "dft", "energy_above_hull_meV_per_atom": 0, "magnetic_order": "antiferromagnetic"}, "notes_on_the_results": {"notes": ["The 4f shell of the atom with the hole is limited to the seven electrons of Gd³⁺, as in the final state of the main line. The hole would otherwise draw in more. The limit also keeps the empty 4f orbitals out of ordinary bonding, which may make the energy a little too high.", "The hole leaves the supercell charged. The DFT code adds 0.32 eV for its periodic images, with the electrons' permittivity of 6.2 that it gives in PBEsol.", "The remaining notes are on the crystal's structure and ground state.", "Learned potentials relaxed some other structures of this formula and put them higher, and DFT didn't calculate them, so one may still be lower."]}, "run_times": {"this_property": ["HSE06 single point (22 atoms, 16 k-points, spin-polarised): 40 s on 16 vCPUs (AMD EPYC).", "PBEsol DFPT permittivity and Born charges with their ground state (22 atoms, 4×4×4 k-mesh, 6×6×6 k-mesh for the field's response in a reduced basis, spin-polarised): 4.3 min on 16 vCPUs (AMD EPYC).", "pydefect, image-charge correction: 1 s on 4 vCPUs (Intel Xeon).", "r²SCAN single point (22 atoms, 16 k-points, spin-polarised): 12 s on 4 vCPUs (AMD EPYC).", "HSE06 ΔSCF core-level binding energy from a ground state and a core-hole run (88 atoms, 4 k-points, spin-polarised): 2.6 min on 16 vCPUs (Intel Xeon).", "Together these used 2.0 vCPU-hours."]}}